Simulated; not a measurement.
{"stack_from_the_bottom_up": "W(110) | about 10 Å of melt-quenched Ta3SiN2 | W(110)", "subject": "The electrical resistance and the adhesion of a thin melt-quenched film between two conductors, as at the floor of a via in a chip's wiring.", "series": ["Conductors on both sides of about 10 Å of melt-quenched Ta3SiN2 (what changes is the conductor)", "Liners between two crystals of W(110) (what changes is the liner, which is one sheet, a film of about 1 nm, or a few such films)"], "method": {"structure": "Plane-wave PAW r²SCAN in our DFT code, at 0 K, with a smooth cutoff centred on 510 eV and no spin–orbit coupling. The slab has 180 atoms and 85 Å², with vacuum beyond it and a dipole correction. Its crystals share one plane lattice, at which each bulk was relaxed along the normal. Each lead's outer planes keep that bulk's spacing, and the upper ones move as one block. The rest was relaxed with 10 k-points in the plane and 0.2 eV of Gaussian smearing, without spin.", "search": "The film's atoms were placed at random and heated to 4750 K between frozen leads, at a chosen density, on the learned potential PET-MAD-XS. It was cooled at once or within up to 7 ps (with every mass set to 40 u), and then briefly warmed to 700 K with the leads and its thickness free. Of 45 such quenches, PET-MAD picked the lowest that kept both leads whole and were nowhere much ordered, or else the least ordered. r²SCAN relaxed 3, which can order one further, and its lowest is given. So they're small samples of a very fast quench, chosen against order, and neither the film's lowest form nor a deposited film.", "resistance": "Landauer transmission at zero bias between two semi-infinite perfect crystals, from plane-wave PAW DFT in our DFT code, in r²SCAN, PBEsol and LAK (the meta-GGA of Lebeda, Aschebrock and Kümmel), all on one structure. The junction's potential comes from a slab of 300 atoms, with about 15 Å or more of each crystal, k-points that span 38 Å or more, a Gaussian smearing of 0.1 eV and no search for lower electronic states. Each crystal's potential comes from a bulk run of its own. The plane waves fade out smoothly around 510 eV in r²SCAN, 480 eV in PBEsol and 570 eV in LAK. The conductance per area, G, is averaged over the electrons' energies at 300 K, with the atoms at rest, and is summed over 62 inequivalent k-points in r²SCAN, on a fixed mesh of 12×10. With G₁ and G₂ the perfect crystals' ballistic conductances, the specific resistance is 1/G − (1/G₁ + 1/G₂)/2, a formula that takes the arriving electrons' directions to be randomised. 1 fΩ m² is 10⁻¹⁵ Ω m².", "adhesion": "The stack is parted at the weakest rigid cut that was found, which may run through the film, along one of its faces or just inside a lead. The rigid work of separation leaves each half's atoms as they were. The potentials ranked 70 partings, and r²SCAN their best 3. The relaxed work is the same cut's, and is lowered by any energy that the quenched film frees by rearranging, so that cut or another may relax to much less. The whole film is also parted rigidly from each lead, which strips off any of its light atoms that have bonded to that lead, and can leave one with no neighbour. Each half keeps the stack's plane lattice, and for the relaxed work was shaken and relaxed by r²SCAN, with no search for reconstructions. The energies are single points with 20 k-points and 0.15 eV of smearing, extrapolated to none, each with a search for lower electronic states, which tries other magnetic orders in r²SCAN only. PBEsol and RPBE use r²SCAN's structures, scaled evenly to their own mean volume of the two leads."}, "checks_and_errors": {"resistance": "This method missed its lab check. On sharp joins of 27 pairs of elemental metals, the main method differed from the resistances measured in cold, mostly sputtered multilayers by a factor of 1.8 on average, with 16 too high, and several off by over threefold. A magnet counted by a quarter of the sum of its two spins' resistances. Without the 4 pairs that mix most in those samples the mean factor was 1.6. Where two pairs' measurements differ by over 75%, it ordered them rightly 83% of the time. Through a layer of h-BN it was many orders of magnitude under the one measurement, whose transferred sheet may not have been in clean contact. We found no usable measurement for a conducting liner, a residue or a compound's join. As a second code, SIESTA with TBtrans repeated 88 of our smaller junctions in PBEsol, on the same structures and by the same formula. Of those, 53 had a liner or residue, and 81 were drawn at random. It gave no result on 2 more. It hadn't finished 2 more. Our DFT code's whole resistance differed from SIESTA's by a median 1.9%, and by at most 17%.", "adhesion": "Works of adhesion missed our lab check, on 12 similar pairs, nearly all with Cu. Clean cells at 0 K differed from the measurements, most of which were made hot, by 99% of their size on average (10 too high).", "our_tests_of_these_stacks": "In 12 stacks without a quenched film, longer leads with refined k-points moved the resistance by under 4%, but by 9% through graphene, and in eight denser k-points moved the work by under 1%. The other samples show how much the arrangement matters. No wider repeat or slower quench was tried.", "limits": "Each sample is one small periodic patch, whose atoms are at rest. Semilocal functionals can make an oxide or a nitride conduct too well."}, "layers_in_r²SCAN": {"lower W": {"crystal": "bcc", "surface_cells": 12, "principal_strains_in_the_plane_percent": [0.0, 0.0], "strain_along_the_normal_percent": 0.0}, "Ta3SiN2": {"atoms": {"Ta": 30, "Si": 10, "N": 20}, "atoms_per_nm2": 70.4, "range_of_their_heights_A": 8.94}, "upper W": {"crystal": "bcc", "surface_cells": 12, "principal_strains_in_the_plane_percent": [0.0, 0.0], "strain_along_the_normal_percent": 0.0, "least_angle_between_its_closest_rows_and_those_of_the_crystal_below_deg": 0}}, "resistance": {"by_method": {"r²SCAN": {"specific_resistance_fOhm_m2": 4.25, "conductance_per_fOhm_m2": 0.1818, "perfect_crystal's_ballistic_conductance_per_fOhm_m2": 0.801, "percent_of_channels_reflected": 77.3, "change_in_the_resistance_on_every_other_k_point_percent": -0.5}, "PBEsol": {"specific_resistance_fOhm_m2": 3.89, "conductance_per_fOhm_m2": 0.1995, "perfect_crystal's_ballistic_conductance_per_fOhm_m2": 0.889, "percent_of_channels_reflected": 77.6, "change_in_the_resistance_on_every_other_k_point_percent": 0.2}, "LAK": {"specific_resistance_fOhm_m2": 4.69, "conductance_per_fOhm_m2": 0.1633, "perfect_crystal's_ballistic_conductance_per_fOhm_m2": 0.7, "percent_of_channels_reflected": 76.7, "change_in_the_resistance_on_every_other_k_point_percent": -1.1}, "PBEsol+SOC": {"no_result": "It ran out of memory."}}, "range_across_methods_as_percent_of_their_mean": 18.8, "what_it_adds_to_a_via_of_10_by_10_nm_in_r²SCAN_ohm": 42.5}, "adhesion": {"the weakest cut": {"rigid_work_of_separation_J_m2": {"r²SCAN": 4.98, "PBEsol": 5.21, "RPBE": 4.19}, "relaxed_work_of_separation_J_m2": {"r²SCAN": 3.71, "PBEsol": 4.01, "RPBE": 3.02}, "where": "The cut leaves 8 Ta + 6 N + 3 Si of the film below it and 22 Ta + 14 N + 7 Si above.", "work_functions_of_the_relaxed_faces_in_r²SCAN_eV": {"lower half": 4.37, "upper half": 4.38}}, "lower W | Ta3SiN2": {"rigid_work_of_parting_the_whole_film_from_that_lead_J_m2": {"r²SCAN": 6.07, "PBEsol": 6.28, "RPBE": 5.21}}, "Ta3SiN2 | upper W": {"rigid_work_of_parting_the_whole_film_from_that_lead_J_m2": {"r²SCAN": 5.8, "PBEsol": 5.96, "RPBE": 5.0}}}, "other_samples": [{"r²SCAN_energy_over_the_given_form_J_m2": 0.124, "r²SCAN_specific_resistance_fOhm_m2": 4.47, "r²SCAN_rigid_work_of_separation_J_m2": 5.05, "r²SCAN_relaxed_work_of_separation_J_m2": 3.59, "notes": ["The film is disordered, apart from any layering.", "The cut leaves 9 Ta + 5 Si + 4 N of the film below it and 21 Ta + 16 N + 5 Si above.", "As the halves relaxed, 7 of the film's 60 atoms moved by over 0.5 Å, and the furthest went 1.4 Å."]}, {"r²SCAN_energy_over_the_given_form_J_m2": 0.464, "r²SCAN_specific_resistance_fOhm_m2": 4.47, "r²SCAN_rigid_work_of_separation_J_m2": 3.95, "r²SCAN_relaxed_work_of_separation_J_m2": 2.66, "notes": ["The film is disordered, apart from any layering.", "The cut leaves 17 Ta + 10 N + 4 Si of the film below it and 13 Ta + 10 N + 6 Si above.", "As the halves relaxed, 6 of the film's 60 atoms moved by over 0.5 Å, and the furthest went 1.2 Å."]}], "with_copper_for_comparison": {"Cu(111) | about 10 Å of melt-quenched Ta3SiN2 | Cu(111)": {"specific_resistance_fOhm_m2": {"r²SCAN": 2.6, "PBEsol": 2.48, "LAK": 2.68}, "rigid_work_of_separation_J_m2": {"r²SCAN": 2.78, "PBEsol": 2.98, "RPBE": 2.13}, "notes": ["The cut parts the whole film cleanly from the lower lead."]}}, "bonds_and_charges_in_r²SCAN": {"Ta3SiN2": {"its_atoms": {"Ta": {"atoms": 30, "mean_bader_charge_e": 1.23}, "Si": {"atoms": 10, "mean_bader_charge_e": -0.45}, "N": {"atoms": 20, "mean_bader_charge_e": -1.75}}, "their_neighbours": {"N-N": {"shortest_A": 2.57}, "N-Si": {"shortest_A": 1.74, "within_2.18_A": {"for_each_atom": 0.2, "mean_A": 1.75}}, "N-Ta": {"shortest_A": 2.01, "within_2.59_A": {"for_each_atom": 4.1, "mean_A": 2.16}}, "N-W": {"shortest_A": 2.08, "within_2.59_A": {"for_each_atom": 0.7, "mean_A": 2.16}}, "Si-N": {"shortest_A": 1.74, "within_2.18_A": {"for_each_atom": 0.4, "mean_A": 1.75}}, "Si-Si": {"shortest_A": 2.48, "within_2.66_A": {"for_each_atom": 0.4, "mean_A": 2.53}}, "Si-Ta": {"shortest_A": 2.49, "within_3.07_A": {"for_each_atom": 5.0, "mean_A": 2.74}}, "Si-W": {"shortest_A": 2.43, "within_3.07_A": {"for_each_atom": 1.9, "mean_A": 2.71}}, "Ta-N": {"shortest_A": 2.01, "within_2.59_A": {"for_each_atom": 2.7, "mean_A": 2.16}}, "Ta-Si": {"shortest_A": 2.49, "within_3.07_A": {"for_each_atom": 1.7, "mean_A": 2.74}}, "Ta-Ta": {"shortest_A": 2.69, "within_3.48_A": {"for_each_atom": 7.1, "mean_A": 3.07}}, "Ta-W": {"shortest_A": 2.64, "within_3.48_A": {"for_each_atom": 1.8, "mean_A": 3.05}}}, "the_leads'_atoms_that_it_touches_beyond_that_range": {"W": {"atoms": 24, "mean_bader_charge_e": 0.08}}}, "the leads' deeper relaxed planes": {"lower W": {"W": {"atoms": 24, "mean_bader_charge_e": 0.02}}, "upper W": {"W": {"atoms": 24, "mean_bader_charge_e": 0.02}}}, "net_bader_charge_e_per_nm2": {"lower W": 2.3, "Ta3SiN2": -3.0, "upper W": 0.7}}, "notes": ["The film is disordered, apart from any layering: in its most ordered slice of 16 heavy atoms, the strongest Bragg peak off the normal has 0.78 of a lattice's amplitude, against 0.70 for random places.", "Of its 20 N atoms, the lower lead bonds to 3 and the upper to 2.", "As the halves relaxed, 5 of the film's 60 atoms moved by over 0.5 Å, and the furthest went 0.6 Å.", "r²SCAN found moments of up to 0.5 μB in the rigid upper half, counting the slab's far faces.", "RPBE found moments of up to 0.2 μB in the rigid upper half, counting the slab's far faces."], "structure": {"about": "The relaxed slab. Its first 24 atoms and its next 24 are perfect crystal, which the lower and the upper lead continue.", "cell_A": [[8.9632, 0.0, 0.0], [-4.4816, 9.507, 0.0], [0.0, 0.0, 43.0]], "atoms_A": [["W", 4.482, 3.169, 8.741], ["W", 6.722, 1.584, 8.741], ["W", 0.0, 0.0, 8.741], ["W", -2.241, 7.922, 8.741], ["W", 0.0, 6.338, 8.741], ["W", 2.241, 4.753, 8.741], ["W", 2.241, 1.584, 8.741], ["W", 4.482, 0.0, 8.741], ["W", 2.241, 7.922, 8.741], ["W", 4.482, 6.338, 8.741], ["W", -2.241, 4.753, 8.741], ["W", 0.0, 3.169, 8.741], ["W", 4.482, 1.584, 6.5], ["W", 6.722, 0.0, 6.5], ["W", 4.482, 7.922, 6.5], ["W", -2.241, 6.338, 6.5], ["W", 0.0, 4.753, 6.5], ["W", 2.241, 3.169, 6.5], ["W", 2.241, 0.0, 6.5], ["W", 0.0, 7.922, 6.5], ["W", 2.241, 6.338, 6.5], ["W", 4.482, 4.753, 6.5], ["W", 6.722, 3.169, 6.5], ["W", 0.0, 1.584, 6.5], ["W", -1.81, 8.134, 33.884], ["W", 0.431, 6.55, 33.884], ["W", 2.671, 4.965, 33.884], ["W", 4.912, 3.381, 33.884], ["W", 7.153, 1.796, 33.884], ["W", 0.431, 0.212, 33.884], ["W", 4.912, 6.55, 33.884], ["W", -1.81, 4.965, 33.884], ["W", 0.431, 3.381, 33.884], ["W", 2.671, 1.796, 33.884], ["W", 4.912, 0.212, 33.884], ["W", 2.671, 8.134, 33.884], ["W", 2.671, 0.212, 36.125], ["W", 0.431, 8.134, 36.125], ["W", 2.671, 6.55, 36.125], ["W", 4.912, 4.965, 36.125], ["W", 7.153, 3.381, 36.125], ["W", 0.431, 1.796, 36.125], ["W", 4.912, 8.134, 36.125], ["W", -1.81, 6.55, 36.125], ["W", 0.431, 4.965, 36.125], ["W", 2.671, 3.381, 36.125], ["W", 4.912, 1.796, 36.125], ["W", 7.153, 0.212, 36.125], ["W", 4.504, 7.899, 15.355], ["W", -2.276, 6.294, 15.419], ["W", 0.123, 4.785, 15.651], ["W", 2.304, 3.155, 15.433], ["W", 4.532, 1.587, 15.467], ["W", 6.777, 0.034, 15.55], ["W", 2.279, 6.4, 15.352], ["W", 4.395, 4.724, 15.296], ["W", 6.696, 3.197, 15.522], ["W", 0.055, 1.662, 15.638], ["W", -2.204, 9.406, 15.455], ["W", 0.03, 7.843, 15.551], ["W", 4.479, 6.339, 13.146], ["W", -2.225, 4.74, 13.249], ["W", 0.003, 3.179, 13.283], ["W", 2.239, 1.572, 13.236], ["W", 4.504, -0.007, 13.246], ["W", 2.236, 7.955, 13.197], ["W", 2.215, 4.747, 13.189], ["W", 4.493, 3.144, 13.186], ["W", 6.753, 1.589, 13.275], ["W", 0.009, 0.017, 13.225], ["W", -2.22, 7.914, 13.212], ["W", 0.001, 6.339, 13.255], ["W", 4.486, 4.744, 10.979], ["W", 6.731, 3.159, 10.992], ["W", 0.001, 1.588, 11.0], ["W", 2.244, -0.001, 10.988], ["W", 0.0, 7.922, 10.99], ["W", 2.234, 6.341, 10.978], ["W", 2.234, 3.159, 10.99], ["W", 4.483, 1.572, 10.993], ["W", 6.724, 0.007, 10.992], ["W", 4.483, 7.932, 10.975], ["W", -2.235, 6.337, 10.982], ["W", -0.005, 4.747, 10.999], ["W", 7.134, 3.432, 27.088], ["W", 0.456, 1.804, 27.174], ["W", 2.605, 0.254, 27.189], ["W", 0.394, 8.154, 27.106], ["W", 2.648, 6.611, 27.183], ["W", 4.904, 4.968, 27.22], ["W", 4.912, 1.688, 26.996], ["W", 7.21, 0.203, 27.268], ["W", 4.92, 8.146, 27.169], ["W", -1.81, 6.578, 27.221], ["W", 0.48, 4.9, 27.221], ["W", 2.693, 3.366, 27.123], ["W", -1.797, 4.968, 29.394], ["W", 0.429, 3.375, 29.398], ["W", 2.693, 1.801, 29.386], ["W", 4.914, 0.215, 29.39], ["W", 2.665, 8.12, 29.422], ["W", 4.908, 6.554, 29.42], ["W", 4.931, 3.376, 29.392], ["W", 7.142, 1.809, 29.4], ["W", 0.429, 0.219, 29.434], ["W", -1.807, 8.136, 29.388], ["W", 0.438, 6.548, 29.42], ["W", 2.68, 4.957, 29.393], ["W", -1.811, 6.55, 31.641], ["W", 0.433, 4.966, 31.636], ["W", 2.672, 3.384, 31.633], ["W", 4.916, 1.796, 31.632], ["W", 7.151, 0.213, 31.644], ["W", 4.917, 8.134, 31.642], ["W", 4.914, 4.96, 31.634], ["W", 7.158, 3.383, 31.636], ["W", 0.435, 1.796, 31.636], ["W", 2.677, 0.22, 31.636], ["W", 0.425, 8.139, 31.637], ["W", 2.672, 6.548, 31.646], ["Ta", 1.106, 3.809, 21.368], ["Ta", 0.101, 6.223, 24.968], ["Si", -0.372, 1.43, 20.146], ["Si", 2.761, 1.167, 19.772], ["N", 2.097, 4.476, 22.998], ["Ta", -1.655, 6.418, 22.434], ["N", 5.871, 4.728, 22.368], ["N", -0.566, 4.237, 25.533], ["Si", 2.881, 6.36, 19.961], ["N", 8.456, 0.009, 21.172], ["N", -2.129, 8.993, 19.94], ["Ta", 5.064, 6.59, 24.994], ["N", -0.785, 6.355, 16.861], ["N", -2.864, 6.504, 18.859], ["Si", 2.611, 1.434, 17.315], ["Si", 2.236, 1.006, 23.173], ["Ta", 2.7, 5.16, 24.88], ["Ta", 4.082, 3.68, 22.659], ["N", 0.404, 8.043, 19.001], ["Ta", 0.411, 0.3, 24.955], ["Ta", -1.527, 4.936, 18.311], ["Ta", -1.606, 3.703, 21.09], ["N", -0.087, 4.333, 19.692], ["Ta", 4.855, 0.298, 17.937], ["Ta", 5.313, 5.335, 20.405], ["Ta", -0.713, 8.881, 21.615], ["Si", 3.28, 3.813, 20.087], ["Si", 2.311, 5.014, 17.381], ["Si", 4.618, 3.48, 25.197], ["Si", 7.083, 1.581, 25.22], ["N", 1.273, 2.002, 20.194], ["Ta", 2.322, 7.808, 17.81], ["Ta", 5.132, 1.982, 20.5], ["Ta", 4.545, 8.21, 22.71], ["Ta", 4.56, 6.269, 17.528], ["Ta", 2.014, 8.817, 20.488], ["Ta", 1.609, 6.661, 22.564], ["N", 0.052, 7.739, 23.38], ["N", 5.545, 0.5, 21.96], ["Ta", 0.985, 3.11, 18.273], ["Ta", 4.88, 8.121, 19.785], ["N", -1.953, 6.277, 24.623], ["N", -0.726, 3.274, 17.013], ["Ta", -1.585, 8.458, 24.678], ["N", 4.155, 0.217, 25.714], ["Ta", -1.658, 7.945, 18.063], ["N", -3.312, 7.102, 21.415], ["Ta", 4.512, 3.321, 17.865], ["Ta", 7.466, 1.179, 22.681], ["Ta", 7.184, 1.639, 18.061], ["Ta", 0.237, 6.356, 20.117], ["Ta", 2.423, 8.313, 24.879], ["N", -0.516, 3.109, 22.775], ["Ta", 0.784, 3.152, 24.378], ["Ta", 4.826, 1.23, 23.793], ["N", 6.202, 3.394, 19.227], ["Ta", 6.983, 4.075, 24.023], ["N", 3.466, 6.767, 23.638], ["N", 5.869, 4.708, 16.778], ["Si", -4.336, 9.262, 17.432]]}, "run_times": ["r²SCAN relaxation of a bulk crystal, in our DFT code (1 atoms): 4 s on 8 vCPUs (AMD EPYC).", "r²SCAN relaxation of the bulk crystals on their common plane lattice, in our DFT code (1 atoms): 7 s on 16 vCPUs (AMD EPYC).", "melting and quenching of the film with the learned potentials PET-MAD-XS and PET-MAD (180 atoms): 1,484 s on 16 vCPUs (AMD EPYC).", "r²SCAN relaxation of the stack, in our DFT code, 3 runs (180 atoms): 1,680 to 3,296 s each on 32 vCPUs (AMD EPYC 9755, Intel Xeon).", "r²SCAN single point, in our DFT code, 15 runs (60 to 180 atoms): 44 to 196 s each on one H100.", "search for the weakest rigid cut with the learned potentials PET-MAD-XS and PET-MAD, 3 runs (180 atoms): 113 to 141 s each on 16 vCPUs (AMD EPYC, Intel Xeon).", "r²SCAN single point, in our DFT code, in which at least one calculation stopped for want of memory, 19 runs: 472 to 1,830 s each on 16 vCPUs (AMD EPYC, Intel Xeon).", "r²SCAN single point, in our DFT code, 12 runs (60 to 120 atoms): 1,107 to 10,008 s each on 32 vCPUs (AMD EPYC, AMD EPYC 9755, Intel Xeon).", "r²SCAN relaxation of one of the parted halves, in our DFT code, 6 runs (77 to 103 atoms): 434 to 1,125 s each on 16 vCPUs (AMD EPYC, Intel Xeon).", "PBEsol relaxation of a bulk crystal, in our DFT code (1 atoms): 8 s on 16 vCPUs (AMD EPYC).", "PBEsol single point, in our DFT code, in which at least one calculation stopped for want of memory, 3 runs: 181 to 294 s each on 16 vCPUs (AMD EPYC).", "PBEsol single point, in our DFT code, 7 runs (77 to 180 atoms): 37 to 80 s each on one H100.", "RPBE relaxation of a bulk crystal, in our DFT code (1 atoms): 7 s on 16 vCPUs (AMD EPYC).", "RPBE single point, in our DFT code, in which at least one calculation stopped for want of memory, 5 runs: 222 to 594 s each on 16 vCPUs (AMD EPYC, Intel Xeon).", "RPBE single point, in our DFT code, 9 runs (60 to 180 atoms): 24 to 90 s each on one H100.", "PBEsol single point, in our DFT code, 2 runs (60 atoms): 769 to 1,202 s each on 16 vCPUs (AMD EPYC, Intel Xeon).", "r²SCAN transmission in our DFT code, 3 runs (300 atoms): 211 to 221 s each on one H100.", "PBEsol transmission in our DFT code (300 atoms): 183 s on one H100.", "LAK transmission in our DFT code (300 atoms): 253 s on one H100.", "transmission in our DFT code, with no result as it ran out of memory, 2 runs: 33 to 50 s each on one H100.", "PBEsol+SOC transmission in our DFT code, in which at least one calculation stopped for want of memory, 2 runs: 5 to 6 s each on 32 vCPUs (Intel Xeon)."]}